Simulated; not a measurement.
{"formula": "GaVO2", "space_group": "R-3m", "property": "magnetic ground state among collinear orders", "method": {"name": "r²SCAN", "program": "dft", "known_error": "On oxides and halides that come out as metals without a U in our tests, it told rightly whether a magnet has a net moment or is an antiferromagnet in 25 of 44, and gave moments to 32 of 38 that have no magnetic order. Its competing phases and elements may have used any of our builds. Put on one zero, their energies agreed within 0.13 meV per atom in nine of ten, but about one magnetic run in fifty ended in another state."}, "notes": ["The moments are spins alone, and a site's is that within a sphere whose radius is about 0.4 of its atom's shortest bond.", "Plain r²SCAN's moments in the antiferromagnetic metals that we tested were about right where the measured ones are large, but 1 to 2 μB too high where those are about 2 μB or less. Plain r²SCAN also gives moments, small or large, to many metals that have no magnetic order.", "Without a U, r²SCAN can turn an insulating oxide or halide with moments into a metal."], "caution": "Some of these results are doubtful; see the notes after them.", "values": {"magnetic_order": "antiferromagnetic", "kind_of_order_is_decided_in_this_method": true, "net_moment_μB_per_formula_unit": 0.0, "site_moments_μB": {"V": [1.34, -1.34]}, "list_of_orders_from_another_structure_or_filling": [{"order": "spins opposed in 2/3 of the V–V pairs at 2.89 Å, 2/3 at 5.00 Å and 2/3 at 6.61 Å", "energy_meV_per_magnetic_atom": -22}, {"order": "spins opposed in 2/3 of the V–V pairs at 2.89 Å, 2/3 at 5.00 Å and half at 6.61 Å", "energy_meV_per_magnetic_atom": -20}, {"order": "spins opposed in 2/3 of the V–V pairs at 2.89 Å, 2/3 at 5.00 Å and 1/3 at 6.61 Å", "energy_meV_per_magnetic_atom": -16.8}, {"order": "spins opposed in 1/3 of the V–V pairs at 2.89 Å, 2/3 at 5.00 Å and 5/6 at 6.61 Å", "energy_meV_per_magnetic_atom": -13.9}, {"order": "the ground state's order (spins opposed in 2/3 of the V–V pairs at 2.89 Å, 1/3 at 5.00 Å and 2/3 at 6.61 Å)", "energy_meV_per_magnetic_atom": -10.7}, {"order": "parallel spins", "energy_meV_per_magnetic_atom": 0}]}, "structure": {"cell": {"a": 2.861, "c": 19.016}, "sites": [["Ga", "3a", 0, 0, 0], ["V", "3b", 0, 0, 0.5], ["O", "6c", 0, 0, 0.1082]], "relaxed_in": "r²SCAN", "starting_structure": "a calculated one from the Alexandria database"}, "ground_state": {"method": "r²SCAN", "program": "dft", "energy_above_hull_meV_per_atom": 146}, "notes_on_the_results": {"notes": ["By their coarse meshes of k-points, the list's energies can be several meV off.", "The runs in the list of orders had another structure, spin state or filling of the orbitals than the ground state, so their energies don't measure the coupling of its spins.", "Spins are opposed in 2/3 of the V–V pairs at 2.86 Å.", "This is the lowest state found from 13 collinear starts. The list's distances and energies, per V, are from rougher runs with fewer k-points, on the structure to which parallel spins first relaxed. With the two compared states relaxed and with the full k-points, this state lies 26 meV per V below parallel spins. The order that is lowest in the list ends 1.2 meV per V above this one. The list leaves out further states, from −8.8 up.", "Parallel spins gain 30 meV per V on leaving the crystal's symmetry, under which the electrons share a degenerate level's orbitals equally. That comes from filling some of those orbitals rather than others, together with the distortion, and mostly from the filling if the atoms hardly move. The comparison of the orders allows for it.", "In its magnetic order, a distortion strains the crystal by up to 1.4% and shifts atoms by up to 0.07 Å, which is averaged out in the structure that is given. Before that averaging, V has 6 O (2 at 1.96, 2 at 1.99 and 2 at 2.03 Å)."]}}